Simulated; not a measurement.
{"formula": "CaIr2Al5", "space_group": "Immm", "property": "orbital make-up of the electronic states", "method": {"name": "r²SCAN, with Löwdin's projections of the states", "program": "our DFT code", "known_error": "In our tests on 61 crystals, our DFT code and VASP agreed within 0.05 eV on a centre and 1 point on a share nine times in ten, but another choice of orbitals often changes a share by 10 to 60% of itself, and typically moves a centre by 0.1 eV, or by 0.3 for an early metal's d and 0.7 for a metal's p."}, "notes": ["Our DFT code projects the states on free atoms' orbitals, made orthogonal by Löwdin's method, and our own script averages over energy, so counts and shares are approximate.", "A shell's centre is the mean energy of the middle 80% of its filled states, over all its element's atoms, and its marks are the means around their 10% and 90% points. Its count includes its share of the bonds, so a formally empty shell has one too.", "Energies are from the Fermi level, and states are counted down to −12 eV, or −17 for Al 3p. A shell may have gaps between its marks, so its centre is a mean and needn't be a level. Weight in a distant band can pull a mark far out, and the centre too.", "Densities of states are of both spins, and are converged to about 5%, except beside narrow peaks and in dips. Those at the Fermi level are averaged over about 0.1 eV, so beside a steep edge they take in its tail.", "The rest of the states lies in shells that aren't named, such as most elements' outer s, or in no orbital, as between the atoms. Most metals' empty p shells aren't projected on, so their neighbours' counts and shares take in part of that weight.", "The empty d shell of Ca is projected on for the shares, and not for the counts.", "The d shell of Ca is wide enough to take in part of the neighbours' states, so its weight at the Fermi level can be too high.", "These states are calculated without spin–orbit coupling, which would split Ir 5d."], "structure": {"cell": {"a": 3.892, "b": 7.383, "c": 10.03}, "sites": [["Ca", "2a", 0, 0, 0], ["Ir", "4j", 0.5, 0, 0.2603], ["Al", "2d", 0.5, 0, 0.5], ["Al", "8l", 0, 0.192, 0.3444]], "relaxed_in": "r²SCAN", "starting_structure": "a calculated one from the Open Quantum Materials Database"}, "values": {"filled_shells": {"Ir 5d": {"electrons_per_atom": 8.3, "centre_eV": -3.24, "lower_mark_eV": -5.1, "upper_mark_eV": -1.4}, "Al 3p": {"electrons_per_atom": 2.2, "centre_eV": -3.68, "lower_mark_eV": -7.7, "upper_mark_eV": -0.6}}, "states_at_the_fermi_level_per_eV_per_atom": 0.42, "mean_states_per_eV_per_atom_in_ranges_from_the_fermi_level": {"−1.5 to 0 eV": 0.45, "−0.3 to 0 eV": 0.42, "0 to 0.3 eV": 0.42, "0 to 1.5 eV": 0.31}, "shares_at_the_fermi_level_percent": {"Al 3p": 51, "Ir 5d": 25, "Ca 3d": 9, "the rest": 15}, "states_at_the_fermi_level_per_eV_per_atom_of_its_element": {"Ca 3d": 0.29, "Ir 5d": 0.43, "Al 3p": 0.34}}, "ground_state": {"method": "r²SCAN", "program": "our DFT code", "energy_above_hull_meV_per_atom": 99, "magnetic_order": "none"}, "notes_on_the_results": {"notes": ["Within 1.5 eV of the Fermi level the density of states, per eV and atom and averaged over about 0.1 eV, is highest (0.61) at −0.90 eV. Within 1.5 eV of the Fermi level it is lowest (0.25) at +1.05 eV."]}, "run_times": {"this_property": ["Our DFT code, r²SCAN single point with density of states, 2 runs (8 atoms, 10×10×10 k-mesh, 19×19×19 k-mesh for the density of states): 25 to 52 s each on 16 vCPUs.", "Of these, the runs added for the analysis of the shells (methods run: r²SCAN) used 14 vCPU-minutes.", "Of these, the runs added for the analysis of the Fermi level (methods run: r²SCAN) used 6.7 vCPU-minutes.", "A calculation may also rest on runs that weren't added for it."]}}